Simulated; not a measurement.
{"formula": "SnP2N4", "space_group": "Cmm2", "property": "Mössbauer parameters", "of": {"nucleus": "119Sn"}, "method": {"name": "r²SCAN", "program": "dft", "known_error": "In our tests its isomer shifts missed 27 measured ones by 0.12 mm/s on average, and its splittings were typically a quarter off, and too large for tin(II)."}, "notes": ["The parameters are for atoms at rest. Velocities are for the γ ray of 23.87 keV. The splitting has the sign of eQVzz, for the excited level's tabulated quadrupole moment Q of −132 mb (Stone, IAEA, INDC(NDS)-0833, 2021). A site's number counts its element's sites in the structure's order.", "The isomer shift is against CaSnO₃ or SnO₂, from the density at the nucleus by a straight line that is fitted to the measured shifts of 27 sites. How well it ranks similar crystals hasn't been tested.", "Spin–orbit coupling is left out, which can move the gradients at and beside Sn. In our tests it moved some heavy elements' by next to nothing, and Bi's in Bi₂Se₃ by over half.", "The remaining notes are on the crystal's structure and ground state.", "The gap in r²SCAN is typically 20 to 30% too narrow, by our tests."], "values": {"sites": {"Sn1": {"isomer_shift_mm_per_s": 3.04, "quadrupole_splitting_mm_per_s": 1.66, "Vzz_1e21_V_per_m2": -20.0, "asymmetry": 0.02, "Vzz_axis": "at 54° to its shortest bond (to N)"}, "Sn2": {"isomer_shift_mm_per_s": 2.9, "quadrupole_splitting_mm_per_s": 1.73, "Vzz_1e21_V_per_m2": -20.9, "asymmetry": 0.04, "Vzz_axis": "at 56° to its shortest bond (to N)"}, "Sn3": {"isomer_shift_mm_per_s": 3.32, "quadrupole_splitting_mm_per_s": 1.85, "Vzz_1e21_V_per_m2": -22.3, "asymmetry": 0.1, "Vzz_axis": "at 53° to its shortest bond (to N)"}}, "mean_isomer_shift_mm_per_s": 3.09}, "structure": {"cell": {"a": 11.743, "b": 11.845, "c": 8.249}, "sites": [["Sn", "4d", 0.1478, 0, 0], ["Sn", "4e", 0, 0.1492, 0.2921], ["Sn", "4e", 0, 0.349, 0.7813], ["P", "4c", 0.25, 0.25, 0.3981], ["P", "4c", 0.25, 0.25, 0.8948], ["P", "8f", 0.124, 0.3778, 0.1465], ["P", "8f", 0.1284, 0.1237, 0.6404], ["N", "4d", 0.1421, 0, 0.7278], ["N", "4d", 0.3571, 0, 0.2188], ["N", "4e", 0, 0.1443, 0.5646], ["N", "4e", 0, 0.3536, 0.0592], ["N", "8f", 0.1364, 0.2158, 0.7915], ["N", "8f", 0.1377, 0.2791, 0.2833], ["N", "8f", 0.2168, 0.1399, 0.4991], ["N", "8f", 0.2179, 0.3633, 0.9974]], "relaxed_in": "r²SCAN", "starting_structure": "a calculated one from the Open Quantum Materials Database"}, "ground_state": {"method": "r²SCAN", "program": "dft", "energy_above_hull_meV_per_atom": 0, "magnetic_order": "none"}, "notes_on_the_results": {"notes": ["By Löwdin's projections, Sn1's valence shell holds 1.65 s and 1.56 p electrons, of which the p orbital along the axis of Vzz holds 0.67 electrons, and the two across it 0.44 each on average; Sn2's valence shell holds 1.62 s and 1.58 p electrons, of which the p orbital along the axis of Vzz holds 0.69 electrons, and the two across it 0.44 each on average; Sn3's valence shell holds 1.75 s and 1.42 p electrons, of which the p orbital along the axis of Vzz holds 0.67 electrons, and the two across it 0.37 each on average. These counts move charge from anions to cations, so they compare only between sites with like neighbours, and to about 0.03 electron. In our tests such counts followed large changes of a gradient, but not always those of about 10%. In a few test crystals an s electron was worth about +3.6 mm/s of shift, and a p electron −0.4."]}, "run_times": {"this_property": ["r²SCAN single point with electric field gradients (42 atoms, 96 k-points): 25 s on 16 vCPUs (AMD EPYC).", "r²SCAN single point (42 atoms, 96 k-points): 37 s on 16 vCPUs (AMD EPYC).", "Together these used 17 vCPU-minutes."]}}